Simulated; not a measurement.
{"formula": "La4CNF2", "space_group": "P2/m", "property": "plasma frequency and Fermi velocity", "method": {"name": "r²SCAN", "program": "The DFT code and BoltzTraP2 26.3.1", "known_error": "In our tests on 28 metals, its plasma frequencies missed the measured ones by 13% in the median and were mostly too high, most of all in the magnets Fe and FeSn, at 1.7 and 2.6 times the measured."}, "notes": ["BoltzTraP2 interpolated the bands from 7618 irreducible k-points. The sums over the Fermi surface are at 300 K, without spin–orbit coupling. The plasma frequency is Drude's, unscreened. All electrons are taken to have one mean free path λ, which isn't calculated. Correlations that make electrons heavier are left out."], "values": {"plasma_frequency_eV": 3.93, "rms_fermi_velocity_1e5_m_per_s": 5.55, "resistivity_times_mean_free_path_1e-16_ohm_m2": 18.7, "lowest_plasma_frequency_eV": 2.97, "highest_plasma_frequency_eV": 4.38, "resistivity_times_mean_free_path_along_best_axis_1e-16_ohm_m2": 15.5, "resistivity_times_mean_free_path_along_worst_axis_1e-16_ohm_m2": 29.5}, "structure": {"cell": {"a": 6.444, "b": 3.737, "c": 6.653, "beta": 108.95}, "sites": [["La", "2m", 0.2614, 0, 0.7771], ["La", "2n", 0.2455, 0.5, 0.2264], ["C", "1a", 0, 0, 0], ["N", "1e", 0.5, 0.5, 0], ["F", "1f", 0, 0.5, 0.5], ["F", "1g", 0.5, 0, 0.5]], "relaxed_in": "r²SCAN", "starting_structure": "a calculated one from the Alexandria database"}, "ground_state": {"method": "r²SCAN", "program": "dft", "energy_above_hull_meV_per_atom": 38, "magnetic_order": "none"}, "notes_on_the_results": {"notes": ["The plasma frequency is 4.38 eV along a, 4.28 along b and 2.97 normal to the ab plane, with a root mean square of 3.93. On their own k-mesh, these sums have 0.36 states per eV and atom at the Fermi level.", "The resistivity times λ is 15.5 × 10⁻¹⁶ Ω m² along a, 16.2 along b and 29.5 normal to the ab plane, with a harmonic mean of 18.7."]}, "run_times": {"this_property": ["r²SCAN single point with band energies, 11 runs (8 atoms, 300 k-points): from 8 s (bands at 144 k-points) to 36 s (bands at 2,539 k-points) on 16 vCPUs (AMD EPYC), summing to 3.4 min.", "BoltzTraP2, band interpolation and Boltzmann transport, 4 runs (8 atoms, 4 bands): from 3 s (144 irreducible k-points) to 51 s (2,755 irreducible k-points) on 4 vCPUs (AMD EPYC), summing to 65 s.", "BoltzTraP2, band interpolation and Boltzmann transport (8 atoms, 4 bands, 7,618 irreducible k-points): 4.6 min on 32 vCPUs (AMD EPYC).", "Together these used 3.4 vCPU-hours."]}}